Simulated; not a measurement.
{"formula": "ThReB4", "space_group": "Cmmm", "property": "Seebeck coefficient against doping and temperature", "of": {"carriers": "holes"}, "method": {"name": "Boltzmann equation at a constant relaxation time, on HSE06's bands with spin–orbit coupling, as our own script fitted them to its levels and r²SCAN's", "program": "The DFT code and BoltzTraP2 26.3.1", "known_error": "In our tests on five undoped semimetals at 300 K, it had the wrong sign in two, and missed the measured coefficients by 8 to 79 μV/K, while it gave another, Fe₂VAl, a false gap of about 1 eV. In later tests with the DFT code on ScAs and WSi₂, whose bands overlap by over 1 eV, it had the right signs, and missed their small coefficients by up to 7 μV/K. Our only test on a doped crystal whose bands overlap by over 0.1 eV in r²SCAN was Cu₃SbSe₄, which is really a semiconductor, and there it missed measured coefficients by up to 370 μV/K."}, "notes": ["Each mass is that of one parabolic band with as many holes and the same conductivity or Seebeck coefficient. Those are of the holes alone, and count the undoped crystal's own among them.", "The values without an axis are for grains of all orientations side by side.", "While one sign of carrier conducts, the coefficient depends on how the relaxation time changes with energy, and not on its length. The second set of values has scattering in proportion to the density of states, which in doped crystals missed measurements by more, nearly always falling short, and sometimes had the wrong sign. Among undoped semimetals it had the measured sign in CoSi, NbP, NbAs, TaAs and ScAs, but on r²SCAN's bands not in Fe₂VAl.", "Doping only moves the Fermi level in the static crystal's bands, which is crude at 10²¹ per cm³. Phonon drag and polarons are left out, and whether the crystal can be so doped or so heated isn't calculated."], "caution": "Some of these results are doubtful; see the notes after them.", "structure": {"cell": {"a": 7.479, "b": 9.57, "c": 3.739}, "sites": [["Th", "4i", 0, 0.1985, 0], ["Re", "4g", 0.3182, 0, 0], ["B", "4h", 0.1307, 0, 0.5], ["B", "4j", 0, 0.411, 0.5], ["B", "8q", 0.2186, 0.345, 0.5]], "relaxed_in": "r²SCAN", "starting_structure": "a calculated one from the Materials Project"}, "values": {"net_doping_per_cm3": [1e+18, 1e+19, 1e+20, 1e+21], "seebeck_coefficient_microvolt_per_K": {"300 K": [-4, -4, -4, -6], "600 K": [-8, -8, -9, -10], "900 K": [-11, -11, -11, -11]}, "seebeck_coefficient_with_scattering_by_density_of_states_microvolt_per_K": {"300 K": [-9, -9, -9, -11], "600 K": [-15, -15, -16, -14], "900 K": [-20, -20, -20, -18]}, "seebeck_coefficient_by_axis_microvolt_per_K": {"a": {"300 K": [-6, -6, -6, -11], "600 K": [-11, -11, -12, -17], "900 K": [-15, -15, -15, -20]}, "b": {"300 K": [-1, -1, -1, 1], "600 K": [0, 0, 0, 2], "900 K": [1, 1, 2, 4]}, "c": {"300 K": [-5, -5, -5, -4], "600 K": [-10, -10, -10, -8], "900 K": [-15, -15, -14, -12]}}, "conductivity_over_relaxation_time_1e18_per_ohm_m_s": {"300 K": [180, 180, 180, 170], "600 K": [180, 180, 180, 170], "900 K": [180, 180, 180, 170]}, "conductivity_over_relaxation_time_by_axis_1e18_per_ohm_m_s": {"a": {"300 K": [260, 260, 260, 240], "600 K": [250, 250, 250, 230], "900 K": [250, 250, 250, 230]}, "b": {"300 K": [130, 130, 130, 130], "600 K": [130, 130, 130, 130], "900 K": [130, 130, 130, 130]}, "c": {"300 K": [170, 170, 170, 160], "600 K": [170, 170, 170, 160], "900 K": [170, 170, 170, 160]}}, "undoped_seebeck_coefficient_microvolt_per_K": {"300 K": -4, "600 K": -8, "900 K": -11}, "undoped_seebeck_coefficient_with_scattering_by_density_of_states_microvolt_per_K": {"300 K": -9, "600 K": -15, "900 K": -20}, "undoped_seebeck_coefficient_by_axis_microvolt_per_K": {"a": {"300 K": -6, "600 K": -11, "900 K": -15}, "b": {"300 K": -1, "600 K": 0, "900 K": 1}, "c": {"300 K": -5, "600 K": -10, "900 K": -15}}, "undoped_conductivity_over_relaxation_time_1e18_per_ohm_m_s": {"300 K": 180, "600 K": 180, "900 K": 180}, "undoped_conductivity_over_relaxation_time_by_axis_1e18_per_ohm_m_s": {"a": {"300 K": 260, "600 K": 250, "900 K": 250}, "b": {"300 K": 130, "600 K": 130, "900 K": 130}, "c": {"300 K": 170, "600 K": 170, "900 K": 170}}, "undoped_carriers_of_each_sign_per_cm3": {"300 K": 1.6e+21, "600 K": 1.6e+21, "900 K": 1.7e+21}, "fermi_level_below_the_valence_band_top_eV": {"300 K": [0.66, 0.66, 0.67, 0.73], "600 K": [0.66, 0.66, 0.66, 0.73], "900 K": [0.65, 0.66, 0.66, 0.73]}, "conductivity_mass_in_electron_masses": {"300 K": [0.54, 0.54, 0.55, 0.59], "600 K": [0.55, 0.55, 0.55, 0.6], "900 K": [0.57, 0.57, 0.57, 0.63]}, "seebeck_mass_in_electron_masses": {"300 K": [0.84, 0.84, 0.85, 0.94], "600 K": [0.82, 0.82, 0.83, 0.9], "900 K": [0.81, 0.81, 0.81, 0.86]}, "overlap_of_these_bands_eV": 0.98}, "ground_state": {"method": "r²SCAN", "program": "dft", "energy_above_hull_meV_per_atom": 0, "magnetic_order": "none"}, "notes_on_the_results": {"notes": ["The bands are r²SCAN's, corrected by a fit to HSE06's own levels at 64 k-points. Near the edges the fit misses a point that is left out of it by about 14 meV, on average.", "The bands have an overlap of 0.98 eV, against an overlap of 0.85 eV in r²SCAN with spin–orbit coupling. A narrow gap or an overlap can change much with the method, and these results with it. HSE06 places f bands only roughly, so these results would be unreliable if the narrow f bands of Th lay near a band edge, which this calculation doesn't tell.", "Within 0.3 eV of their top, the valence bands have maxima at a point near k = (0, 0, 0.14) (2 valleys). Here k is in the reciprocal axes of the conventional cell. Valleys with a barrier of under 15 meV between them count as one.", "BoltzTraP2 interpolated the bands from 835 k-points that symmetry leaves distinct, and misses further points in and around the overlap by about 7 meV.", "If the real crystal has a gap, even HSE06 may leave it too narrow or closed, since the structure was relaxed without one, which can move the bonds that set it.", "The undoped crystal's own electrons and holes change the coefficient by 10 μV/K or more up to 10²¹ per cm³ at 300 K, up to 10²¹ at 600 K and up to 10²¹ at 900 K, and the second set's often at heavier doping and lower temperature too. Those values, of which some even have their sign reversed, hang on the overlap, and on giving electrons and holes the same relaxation time.", "The undoped values hang on the overlap, and the coefficient above all on the assumption that electrons and holes have the same relaxation time.", "No doping that was calculated gives the coefficient the carriers' own sign, so they have no power factor."]}, "run_times": {"this_property": ["r²SCAN+SOC single point with band energies, 11 runs (12 atoms, 384 k-points): from 9 s (bands at 12 k-points) to 36 s (bands at 130 k-points) on 16 vCPUs (AMD EPYC), summing to 4.5 min.", "Gaussian-process model of a hybrid's correction to the bands, 4 runs: 2 s each on 4 vCPUs (Intel Xeon), summing to 8 s.", "HSE06+SOC single point with band energies, 3 runs (12 atoms, 45 k-points, light settings): from 48 s (bands at 16 k-points) to 53 s (bands at 20 k-points) on 16 vCPUs (AMD EPYC), summing to 2.5 min.", "BoltzTraP2, band interpolation and Boltzmann transport (12 atoms, 8 bands, 835 irreducible k-points): 28 s on 4 vCPUs (Intel Xeon).", "BoltzTraP2, band interpolation and search for valleys (12 atoms, 8 bands, 835 irreducible k-points): 24 s on 4 vCPUs (Intel Xeon).", "Together these used 1.9 vCPU-hours."]}}